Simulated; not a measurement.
{"formula": "Bi4Ge3O12", "space_group": "I-43d", "property": "the gap's shift by zero-point motion and by warming, and its slope", "method": {"name": "the gap with temperature, starting from the crystal as relaxed in r²SCAN", "program": "ABINIT 10.8.3; the learned potential PET-OMAD; our DFT code; the learned potential PET-MAD", "settings": {"functional": "PBEsol"}, "run_in": "PBEsol", "by_quantity": ["band gap: r²SCAN's gap plus its shift to 300 K, by PBEsol's harmonic phonons, and in part a learned potential's expansion of a structure that it relaxed and DFT didn't", "slope of the gap with temperature, zero-point shift of the gap: PBEsol's harmonic phonons, and in part a learned potential's expansion of a structure that it relaxed and DFT didn't"], "in_general": "Second-order perturbation theory (Allen, Heine and Cardona, non-adiabatic) shifts the ground state's band edges by PBEsol's or r²SCAN's harmonic phonons, corrected for long polar waves. Thermal expansion comes from a learned potential, which relaxes the crystal itself, and its effect from the ground state's method. Anharmonicity, spin–orbit coupling and excitons are omitted. PBE's zero-point shifts mostly lie within 25% of measured ones (Miglio and others, 2020), and slopes are usually too gentle. A run that names no functional takes r²SCAN where the tool allows that for the crystal, and otherwise PBEsol. In our tests on 15 crystals, r²SCAN's zero-point shifts were 40% over measured ones at the median. PBEsol's shifts are ABINIT's or Quantum ESPRESSO 7.5's, with our own pseudopotentials. r²SCAN's are VASP's, from displaced supercells. Our scripts join the sums and work out α, the expansion, supercells' force constants and, outside ABINIT, the longest waves."}, "values": {"zero-point_shift_of_the_gap_in_meV": -472, "shift_of_the_gap_at_300_K_from_the_static_crystal's_in_meV": -670, "change_of_the_gap_with_temperature_near_300_K_in_meV/K": -1.054, "change_of_the_gap_with_temperature_near_300_K_at_a_fixed_lattice_in_meV/K": -1.022, "zero-point_shift_of_the_gap_at_a_fixed_lattice_in_meV": -464, "shift_of_the_gap_at_300_K_at_a_fixed_lattice_in_meV": -655, "band_gap_at_300_K_in_eV": 3.51, "Fröhlich_coupling_α_of_the_more_strongly_coupled_carrier": 4.5, "electronic_permittivity_in_PBEsol": 4.7, "static_permittivity_in_PBEsol": 16.6, "mean_energy_of_the_polar_phonons_in_PBEsol_in_meV": 52}, "structure": {"cell": {"a": 10.543}, "sites": [["Bi", "16c", 0.0865, 0.0865, 0.0865], ["Ge", "12a", 0.375, 0, 0.25], ["O", "48e", 0.0383, 0.1238, 0.6804]], "relaxed_in": "r²SCAN", "starting_structure": "a measured one from the Crystallography Open Database"}, "notes_on_the_results": {"notes": ["The gap with temperature, by the non-adiabatic theory of Allen, Heine and Cardona in ABINIT, with PBEsol's electrons and harmonic phonons in the ground state's own cell. Relaxed again in PBEsol, the atoms move by up to 0.03 Å. Between the ground state's band edges PBEsol has a gap of 3.55 eV.", "At a fixed lattice, zero-point motion moves the valence edge (at H) by +234 meV and the conduction edge (at a point near k = (0.73, 0.07, 0)) by −230, and so the gap by −464. At 300 K these are +355, −300 and −655 meV.", "For comparison, the long-range field of polar phonons alone would bind a hole by 214 meV (α = 4.1, with ⟨√m⟩² = 2.5 electron masses), and an electron by 233 meV (α = 4.5, with ⟨√m⟩² = 3 electron masses). That is Fröhlich's αħω, with ε∞ = 4.7, ε₀ = 16.6 and a mean polar phonon of 52 meV.", "The phonons' mean energy is 40 meV. The atoms' root mean square displacements along one axis at 0 and 300 K are, in pm: O 6.5 and 12.0; Ge 3.6 and 7.7; Bi 3.2 and 8.7.", "The thermal expansion is by the quasi-harmonic approximation to first order, in the learned potential PET-OMAD, on a structure that the potential relaxed and DFT didn't. Put on the ground state's own cell, it changes the volume by +0.54% at 0 K and +0.96% at 300 K. In r²SCAN that moves the gap by −8 and −14 meV, with a slope of −0.032 meV/K near 300 K. A second learned potential, PET-MAD, gives its own expansion, likewise of a structure that it relaxed, by which the gap in r²SCAN moves by −7 and −13 meV, with a slope of −0.029 meV/K. Such potentials' expansions are typically 10 to 20% off measurement.", "In all, the gap lies −472 meV from the static crystal's at 0 K, and −670 meV at 300 K. Near 300 K it changes by −1.054 meV/K: −1.022 by vibrations and −0.032 by expansion. With r²SCAN's static gap of 4.18 eV, that leaves 3.51 eV at 300 K.", "The phonons were calculated on one mesh, 2×2×2, and interpolated to 8×8×8, with ABINIT's correction for longer polar waves. Halving the finer mesh moves the shifts at 0 and 300 K by 1 and 5 meV, and the slope by 0.01 meV/K. The sum's broadening, of 20 meV, makes the polar phonons' part of the slope a tenth or two too steep. The interpolation has the atoms' dipoles but not their quadrupoles, which overstates the piezoelectric coupling to sound, and can steepen the gap's fall by a few hundredths of a meV/K. Spin–orbit coupling is left out, which with Bi can change an edge and its shift."], "on_the_method": {"caveats": ["A second learned potential, PET-MAD, gives its own expansion, likewise of a structure that it relaxed, by which the gap in r²SCAN moves by −7 and −13 meV, with a slope of −0.029 meV/K. Such potentials' expansions are typically 10 to 20% off measurement."]}}, "run_times": {"this_calculation": ["The learned potential PET-OMAD, relaxation, and quasi-harmonic phonons in supercells (38-atom unit cell): 80 s on 16 vCPUs (Intel Xeon).", "Our DFT code, r²SCAN single point, 7 runs (38 atoms, 4×4×4 k-mesh): 43 to 56 s each on 4 vCPUs (Intel Xeon), summing to 5.7 min.", "Our DFT code, r²SCAN single point with band energies, 7 runs (38 atoms, 3×3×3 k-mesh, bands at 9 k-points): 14 to 38 s each on 16 vCPUs, summing to 3.0 min.", "Our DFT code, r²SCAN single point with band energies, 4 runs (38 atoms, 3×3×3 k-mesh): from 27 s (bands at 2 k-points) to 1.9 min (bands at 1 k-point) on 4 vCPUs, summing to 4.3 min.", "The learned potential PET-MAD, relaxation, and quasi-harmonic phonons in supercells (38-atom unit cell): 1.7 min on 16 vCPUs (Intel Xeon)."]}}